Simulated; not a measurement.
{"material": "monolayer WSSe (S side down) on NbC(100)", "family": "contacts to monolayer semiconductors", "design": {"channel": "S-down-WSSe", "contact": "NbC", "face": null}, "system": "monolayer WSSe (S side down) on NbC(100)", "channel": "WSSe (S side down)", "contact": "NbC", "contact_structure": "rock salt", "contact_face": "(100)", "method": "One unstrained sheet on a slab of the contact, relaxed in r²SCAN+rVV10 by our DFT code, with 0.1 eV of Gaussian smearing, from a structure that the learned potential PET-MAD had chosen and relaxed. The free sheet's HSE06 band edges, with spin–orbit shifts from r²SCAN in VASP, are placed by the electrostatic potential at the sheet's innermost atoms. The values are the cells' weighted mean.", "check_against_measurements": {"summary": "Against published spectra of 18 monolayers on clean conductors (such as those of Bruix et al.), hole barriers were 0.20 eV off (root mean square, and 0.64 at worst), and the change from one channel to another 0.13 eV off, while three monolayer transistors' electron barriers (Xing et al. and Liu et al.) were 0.16 to 0.63 eV under the calculated ones. The change from one contact to another is much less sure: in those spectra it was 0.23 eV off, no better than predicting no change (0.20), and in devices, mostly of thicker flakes that were calculated as one sheet, it was 0.34 eV off against 0.42, a gain that rests on one laboratory's series, with only 5 of 14 large calculated changes measured at half their size or more. One more measured contact gave no result, as its relaxation didn't settle. A later comparison, with one spectrum each of MoSSe, WSSe, PtTe₂, phosphorene, arsenene and PbI₂ (such as that of Sakano et al.), was worse: their hole barriers were 0.38 eV off (0.73 for phosphorene), and a change of channel 0.41 eV, against 0.73 for predicting none. Beyond those, only the dichalcogenides of Mo and W, PtSe₂, InSe and GaSe were compared. The other properties, the metallic compounds and most of the other contacts weren't.", "properties": {"electron barrier": {"bar": "missed, with an error of 0.23 eV in a change of contact in spectra, against 0.20 for predicting no change, though it met the bar in devices and, over all the spectra, for a change of channel", "least_change_taken_as_resolved": "0.45 eV"}, "hole barrier": {"bar": "missed, with an error of 0.23 eV in a change of contact in spectra, against 0.20 for predicting no change, though it met the bar in devices and, over all the spectra, for a change of channel", "least_change_taken_as_resolved": "0.45 eV"}}, "failed": {"a barrier's change between two contacts, against spectra": "an error in a change of 0.23 eV, against a bar of 0.40 and 0.20 for predicting no change, though it beat that against devices"}}, "limits": "This is an ideal, clean and static contact to an undoped sheet, unlike a metal that is evaporated straight onto one. The free sheet's edges are moved rigidly, which leaves out the contact's screening of the gap and the mixing of their states. Barriers read from transistors can be far lower. Only pure Fe, Co and Ni have spin, and no charge density wave is looked for, though a contact's free top layer can relax into one. The sheet can shift one thin slab's work function by up to about 0.3 eV.", "notes": ["its edges are moved with the potential at its middle, so once carriers enter a band that lies on one side, the barriers can be off by about 0.3 eV"], "caution": "Some of these results are doubtful; see the notes after them.", "definitions": "The electron barrier is the sheet's conduction edge less the Fermi level, and the hole barrier the Fermi level less its valence edge. The spacing is between the two facing planes of atoms. The work of separation parts the two without letting either relax.", "free_sheet": {"structure": "Janus 2H", "lattice_A": [3.233, 3.233], "ionisation_energy_eV": 5.964, "electron_affinity_eV": 4.034}, "values": {"electron_barrier_eV": 0.192, "hole_barrier_eV": 1.738, "work_function_of_slab_underside_eV": 3.741, "vacuum_level_change_on_adding_sheet_eV": -0.191, "rigid_work_of_separation_J_per_m2": 0.665, "spacing_between_outer_planes_A": 2.984}, "cells": [{"contact_thickness": "4 planes", "contact_strains": [0.0218, 0.0113], "area_A2": 72.42, "weight": 0.5, "values": {"electron_barrier_eV": 0.187, "hole_barrier_eV": 1.743, "work_function_of_slab_underside_eV": 3.699, "vacuum_level_change_on_adding_sheet_eV": -0.149, "rigid_work_of_separation_J_per_m2": 0.636, "spacing_between_outer_planes_A": 3.014}, "largest_force_eV_per_A": 0.026, "structure_from_learned_potential": {"cell_A": [[3.233, 0.0, 0.0], [0.0, 22.399, 0.0], [0.0, 0.0, 27.278]], "symbols": ["W", "S", "Se", "W", "S", "Se", "W", "S", "Se", "W", "S", "Se", "W", "S", "Se", "W", "S", "Se", "W", "S", "Se", "W", "S", "Se", "Nb", "Nb", "Nb", "Nb", "Nb", "Nb", "Nb", "C", "C", "C", "C", "C", "C", "C", "Nb", "Nb", "Nb", "Nb", "Nb", "Nb", "Nb", "C", "C", "C", "C", "C", "C", "C", "Nb", "Nb", "Nb", "Nb", "Nb", "Nb", "Nb", "C", "C", "C", "C", "C", "C", "C", "Nb", "Nb", "Nb", "Nb", "Nb", "Nb", "Nb", "C", "C", "C", "C", "C", "C", "C"], "positions_A": [[2.438, 14.534, 18.323], [2.47, 16.339, 16.71], [2.45, 16.472, 19.936], [4.067, 17.346, 18.202], [4.029, 19.212, 16.652], [4.052, 19.239, 19.873], [2.433, 20.174, 18.175], [2.471, 22.097, 16.692], [2.451, 22.004, 19.916], [4.069, 22.997, 18.251], [4.041, 24.946, 16.82], [4.056, 24.776, 20.049], [2.436, 25.796, 18.402], [2.459, 27.728, 16.968], [2.448, 27.579, 20.203], [4.066, 28.581, 18.542], [4.053, 30.452, 17.041], [4.06, 30.423, 20.278], [2.441, 31.362, 18.576], [2.458, 33.161, 16.984], [2.447, 33.274, 20.222], [4.063, 34.142, 18.479], [4.041, 35.915, 16.843], [4.056, 36.092, 20.075], [0.042, 19.201, 13.612], [-0.037, 16.006, 13.613], [0.024, 12.807, 13.61], [-0.009, 9.604, 13.61], [-0.014, 6.396, 13.61], [0.027, 3.195, 13.61], [-0.04, -0.002, 13.614], [1.613, 20.795, 13.771], [1.614, 17.602, 13.771], [1.62, 14.407, 13.783], [1.607, 11.206, 13.796], [1.622, 7.996, 13.8], [1.607, 4.788, 13.796], [1.62, 1.589, 13.784], [1.616, 20.799, 11.474], [1.616, 17.599, 11.474], [1.616, 14.399, 11.474], [1.616, 11.199, 11.474], [1.616, 8.0, 11.474], [1.616, 4.8, 11.474], [1.616, 1.6, 11.474], [0.0, 0.0, 11.552], [0.0, 19.199, 11.552], [0.0, 15.999, 11.552], [0.0, 12.799, 11.552], [0.0, 9.6, 11.552], [0.0, 6.4, 11.552], [0.0, 3.2, 11.552], [0.0, 0.0, 9.336], [0.0, 19.199, 9.336], [0.0, 15.999, 9.336], [0.0, 12.799, 9.336], [0.0, 9.6, 9.336], [0.0, 6.4, 9.336], [0.0, 3.2, 9.336], [1.616, 1.6, 9.242], [1.616, 20.799, 9.242], [1.616, 17.599, 9.242], [1.616, 14.399, 9.242], [1.616, 11.199, 9.242], [1.616, 8.0, 9.242], [1.616, 4.8, 9.242], [1.616, 1.6, 7.197], [1.616, 20.799, 7.197], [1.616, 17.599, 7.197], [1.616, 14.399, 7.197], [1.616, 11.199, 7.197], [1.616, 8.0, 7.197], [1.616, 4.8, 7.197], [0.0, 3.2, 7.0], [0.0, 0.0, 7.0], [0.0, 19.199, 7.0], [0.0, 15.999, 7.0], [0.0, 12.799, 7.0], [0.0, 9.6, 7.0], [0.0, 6.4, 7.0]]}, "structure_after_dft": {"cell_A": [[3.233, 0.0, 0.0], [0.0, 22.399, 0.0], [0.0, 0.0, 27.278]], "symbols": ["W", "S", "Se", "W", "S", "Se", "W", "S", "Se", "W", "S", "Se", "W", "S", "Se", "W", "S", "Se", "W", "S", "Se", "W", "S", "Se", "Nb", "Nb", "Nb", "Nb", "Nb", "Nb", "Nb", "C", "C", "C", "C", "C", "C", "C", "Nb", "Nb", "Nb", "Nb", "Nb", "Nb", "Nb", "C", "C", "C", "C", "C", "C", "C", "Nb", "Nb", "Nb", "Nb", "Nb", "Nb", "Nb", "C", "C", "C", "C", "C", "C", "C", "Nb", "Nb", "Nb", "Nb", "Nb", "Nb", "Nb", "C", "C", "C", "C", "C", "C", "C"], "positions_A": [[2.434, 14.523, 18.186], [2.489, 16.31, 16.544], [2.462, 16.489, 19.763], [4.08, 17.344, 18.023], [4.01, 19.221, 16.476], [4.04, 19.248, 19.686], [2.419, 20.193, 17.994], [2.487, 22.14, 16.534], [2.461, 22.004, 19.755], [4.081, 23.022, 18.106], [4.031, 25.0, 16.713], [4.048, 24.764, 19.942], [2.428, 25.817, 18.315], [2.456, 27.767, 16.915], [2.448, 27.564, 20.152], [4.066, 28.589, 18.504], [4.051, 30.456, 17.009], [4.056, 30.422, 20.25], [2.44, 31.36, 18.544], [2.456, 33.132, 16.926], [2.448, 33.292, 20.164], [4.063, 34.132, 18.406], [4.03, 35.869, 16.728], [4.049, 36.114, 19.956], [0.079, 19.198, 13.665], [-0.068, 16.004, 13.666], [0.042, 12.807, 13.66], [-0.009, 9.604, 13.652], [-0.021, 6.394, 13.653], [0.051, 3.19, 13.661], [-0.072, -0.006, 13.667], [1.616, 20.794, 13.761], [1.614, 17.6, 13.761], [1.621, 14.405, 13.77], [1.611, 11.205, 13.779], [1.624, 7.999, 13.784], [1.611, 4.792, 13.78], [1.62, 1.591, 13.77], [1.616, 20.799, 11.507], [1.616, 17.599, 11.507], [1.616, 14.399, 11.507], [1.616, 11.199, 11.507], [1.616, 8.0, 11.507], [1.616, 4.8, 11.507], [1.616, 1.6, 11.507], [0.0, 0.0, 11.607], [0.0, 19.199, 11.607], [0.0, 15.999, 11.607], [0.0, 12.799, 11.607], [0.0, 9.6, 11.607], [0.0, 6.4, 11.607], [0.0, 3.2, 11.607], [0.0, 0.0, 9.398], [0.0, 19.199, 9.398], [0.0, 15.999, 9.398], [0.0, 12.799, 9.398], [0.0, 9.6, 9.398], [0.0, 6.4, 9.398], [0.0, 3.2, 9.398], [1.616, 1.6, 9.278], [1.616, 20.799, 9.278], [1.616, 17.599, 9.278], [1.616, 14.399, 9.278], [1.616, 11.199, 9.278], [1.616, 8.0, 9.278], [1.616, 4.8, 9.278], [1.616, 1.6, 7.246], [1.616, 20.799, 7.246], [1.616, 17.599, 7.246], [1.616, 14.399, 7.246], [1.616, 11.199, 7.246], [1.616, 8.0, 7.246], [1.616, 4.8, 7.246], [0.0, 3.2, 7.092], [0.0, 0.0, 7.092], [0.0, 19.199, 7.092], [0.0, 15.999, 7.092], [0.0, 12.799, 7.092], [0.0, 9.6, 7.092], [0.0, 6.4, 7.092]]}}, {"contact_thickness": "5 planes", "contact_strains": [0.0218, 0.0113], "area_A2": 72.42, "weight": 0.5, "values": {"electron_barrier_eV": 0.197, "hole_barrier_eV": 1.733, "work_function_of_slab_underside_eV": 3.783, "vacuum_level_change_on_adding_sheet_eV": -0.234, "rigid_work_of_separation_J_per_m2": 0.694, "spacing_between_outer_planes_A": 2.954}, "largest_force_eV_per_A": 0.021, "structure_from_learned_potential": {"cell_A": [[3.233, 0.0, 0.0], [0.0, 22.399, 0.0], [0.0, 0.0, 29.513]], "symbols": ["W", "S", "Se", "W", "S", "Se", "W", "S", "Se", "W", "S", "Se", "W", "S", "Se", "W", "S", "Se", "W", "S", "Se", "W", "S", "Se", "Nb", "Nb", "Nb", "Nb", "Nb", "Nb", "Nb", "C", "C", "C", "C", "C", "C", "C", "Nb", "Nb", "Nb", "Nb", "Nb", "Nb", "Nb", "C", "C", "C", "C", "C", "C", "C", "Nb", "Nb", "Nb", "Nb", "Nb", "Nb", "Nb", "C", "C", "C", "C", "C", "C", "C", "Nb", "Nb", "Nb", "Nb", "Nb", "Nb", "Nb", "C", "C", "C", "C", "C", "C", "C", "Nb", "Nb", "Nb", "Nb", "Nb", "Nb", "Nb", "C", "C", "C", "C", "C", "C", "C"], "positions_A": [[2.449, 20.918, 20.549], [2.481, 22.725, 18.938], [2.461, 22.855, 22.164], [4.078, 23.73, 20.432], [4.04, 25.6, 18.886], [4.063, 25.621, 22.106], [2.443, 26.56, 20.41], [2.482, 28.486, 18.93], [2.462, 28.387, 22.155], [4.08, 29.382, 20.491], [4.052, 31.332, 19.061], [4.066, 31.16, 22.291], [2.446, 32.182, 20.644], [2.469, 34.111, 19.207], [2.458, 33.965, 22.443], [4.076, 34.965, 20.78], [4.063, 36.832, 19.276], [4.069, 36.81, 22.513], [2.451, 37.746, 20.808], [2.468, 39.542, 19.211], [2.457, 39.661, 22.45], [4.073, 40.525, 20.705], [4.051, 42.298, 19.07], [4.066, 42.475, 22.301], [0.022, 19.206, 15.854], [-0.01, 16.002, 15.855], [-0.013, 12.794, 15.855], [0.024, 9.593, 15.854], [-0.038, 6.397, 15.859], [0.04, 3.201, 15.856], [-0.037, 0.005, 15.858], [1.62, 20.806, 16.027], [1.606, 17.606, 16.039], [1.621, 14.395, 16.044], [1.606, 11.186, 16.04], [1.619, 7.987, 16.029], [1.612, 4.794, 16.015], [1.613, 1.602, 16.014], [1.616, 20.799, 13.737], [1.616, 17.599, 13.737], [1.616, 14.399, 13.737], [1.616, 11.199, 13.737], [1.616, 8.0, 13.737], [1.616, 4.8, 13.737], [1.616, 1.6, 13.737], [0.0, 0.0, 13.784], [0.0, 19.199, 13.784], [0.0, 15.999, 13.784], [0.0, 12.799, 13.784], [0.0, 9.6, 13.784], [0.0, 6.4, 13.784], [0.0, 3.2, 13.784], [0.0, 0.0, 11.518], [0.0, 19.199, 11.518], [0.0, 15.999, 11.518], [0.0, 12.799, 11.518], [0.0, 9.6, 11.518], [0.0, 6.4, 11.518], [0.0, 3.2, 11.518], [1.616, 1.6, 11.52], [1.616, 20.799, 11.52], [1.616, 17.599, 11.52], [1.616, 14.399, 11.52], [1.616, 11.199, 11.52], [1.616, 8.0, 11.52], [1.616, 4.8, 11.52], [1.616, 1.6, 9.318], [1.616, 20.799, 9.318], [1.616, 17.599, 9.318], [1.616, 14.399, 9.318], [1.616, 11.199, 9.318], [1.616, 8.0, 9.318], [1.616, 4.8, 9.318], [0.0, 3.2, 9.256], [0.0, 0.0, 9.256], [0.0, 19.199, 9.256], [0.0, 15.999, 9.256], [0.0, 12.799, 9.256], [0.0, 9.6, 9.256], [0.0, 6.4, 9.256], [0.0, 3.2, 7.201], [0.0, 0.0, 7.201], [0.0, 19.199, 7.201], [0.0, 15.999, 7.201], [0.0, 12.799, 7.201], [0.0, 9.6, 7.201], [0.0, 6.4, 7.201], [1.616, 4.8, 7.0], [1.616, 1.6, 7.0], [1.616, 20.799, 7.0], [1.616, 17.599, 7.0], [1.616, 14.399, 7.0], [1.616, 11.199, 7.0], [1.616, 8.0, 7.0]]}, "structure_after_dft": {"cell_A": [[3.233, 0.0, 0.0], [0.0, 22.399, 0.0], [0.0, 0.0, 29.513]], "symbols": ["W", "S", "Se", "W", "S", "Se", "W", "S", "Se", "W", "S", "Se", "W", "S", "Se", "W", "S", "Se", "W", "S", "Se", "W", "S", "Se", "Nb", "Nb", "Nb", "Nb", "Nb", "Nb", "Nb", "C", "C", "C", "C", "C", "C", "C", "Nb", "Nb", "Nb", "Nb", "Nb", "Nb", "Nb", "C", "C", "C", "C", "C", "C", "C", "Nb", "Nb", "Nb", "Nb", "Nb", "Nb", "Nb", "C", "C", "C", "C", "C", "C", "C", "Nb", "Nb", "Nb", "Nb", "Nb", "Nb", "Nb", "C", "C", "C", "C", "C", "C", "C", "Nb", "Nb", "Nb", "Nb", "Nb", "Nb", "Nb", "C", "C", "C", "C", "C", "C", "C"], "positions_A": [[2.43, 20.897, 20.383], [2.5, 22.683, 18.739], [2.466, 22.869, 21.954], [4.085, 23.723, 20.216], [4.001, 25.606, 18.674], [4.036, 25.629, 21.877], [2.414, 26.581, 20.189], [2.495, 28.535, 18.735], [2.464, 28.389, 21.953], [4.086, 29.414, 20.308], [4.026, 31.4, 18.924], [4.047, 31.147, 22.153], [2.425, 32.207, 20.532], [2.457, 34.161, 19.142], [2.448, 33.944, 22.379], [4.068, 34.974, 20.735], [4.052, 36.838, 19.24], [4.057, 36.806, 22.483], [2.44, 37.74, 20.775], [2.458, 39.501, 19.146], [2.448, 39.679, 22.385], [4.063, 40.508, 20.62], [4.022, 42.234, 18.93], [4.046, 42.498, 22.158], [0.076, 19.208, 15.928], [-0.016, 16.004, 15.915], [-0.04, 12.794, 15.916], [0.091, 9.59, 15.93], [-0.122, 6.393, 15.939], [0.131, 3.2, 15.937], [-0.117, 0.006, 15.939], [1.628, 20.802, 16.042], [1.599, 17.602, 16.05], [1.638, 14.398, 16.056], [1.601, 11.192, 16.054], [1.625, 7.99, 16.044], [1.615, 4.793, 16.035], [1.612, 1.599, 16.035], [1.616, 20.799, 13.807], [1.616, 17.599, 13.807], [1.616, 14.399, 13.807], [1.616, 11.199, 13.807], [1.616, 8.0, 13.807], [1.616, 4.8, 13.807], [1.616, 1.6, 13.807], [0.0, 0.0, 13.817], [0.0, 19.199, 13.817], [0.0, 15.999, 13.817], [0.0, 12.799, 13.817], [0.0, 9.6, 13.817], [0.0, 6.4, 13.817], [0.0, 3.2, 13.817], [0.0, 0.0, 11.58], [0.0, 19.199, 11.58], [0.0, 15.999, 11.58], [0.0, 12.799, 11.58], [0.0, 9.6, 11.58], [0.0, 6.4, 11.58], [0.0, 3.2, 11.58], [1.616, 1.6, 11.582], [1.616, 20.799, 11.582], [1.616, 17.599, 11.582], [1.616, 14.399, 11.582], [1.616, 11.199, 11.582], [1.616, 8.0, 11.582], [1.616, 4.8, 11.582], [1.616, 1.6, 9.367], [1.616, 20.799, 9.367], [1.616, 17.599, 9.367], [1.616, 14.399, 9.367], [1.616, 11.199, 9.367], [1.616, 8.0, 9.367], [1.616, 4.8, 9.367], [0.0, 3.2, 9.338], [0.0, 0.0, 9.338], [0.0, 19.199, 9.338], [0.0, 15.999, 9.338], [0.0, 12.799, 9.338], [0.0, 9.6, 9.338], [0.0, 6.4, 9.338], [0.0, 3.2, 7.259], [0.0, 0.0, 7.259], [0.0, 19.199, 7.259], [0.0, 15.999, 7.259], [0.0, 12.799, 7.259], [0.0, 9.6, 7.259], [0.0, 6.4, 7.259], [1.616, 4.8, 7.096], [1.616, 1.6, 7.096], [1.616, 20.799, 7.096], [1.616, 17.599, 7.096], [1.616, 14.399, 7.096], [1.616, 11.199, 7.096], [1.616, 8.0, 7.096]]}}], "notes_on_the_results": {"notes": ["in the first cell, the atoms of the sheet's lowest plane lie from 2.76 to 3.29 Å over the contact's top plane, and the barriers are means over places that differ by up to 0.12 eV", "in the second cell, the atoms of the sheet's lowest plane lie from 2.69 to 3.25 Å over the contact's top plane, and the barriers are means over places that differ by up to 0.13 eV", "the sheet is polar, so its ionisation energy and affinity are those of the side that faces the contact; on the free sheet's far side the vacuum level differs from that side's by −0.71 eV, in r²SCAN", "in the slab's own method the sheet's conduction edge lies at +0.05 eV from the Fermi level, so with 0.1 eV of smearing electrons enter that band and hold the Fermi level there; the electron barrier uses HSE06's edge with its spin–orbit shift, which lies at +0.14 eV from that one", "some of the sheet's atoms lie about a bond's length from the contact's, so mixed states may lie in its gap"]}, "run_times": ["starting structure from the learned potential PET-MAD, 2 runs (80 to 94 atoms): 55 to 59 s each on 16 vCPUs (Intel Xeon).", "r²SCAN+rVV10 relaxation in our DFT code, 2 runs (80 to 94 atoms): 447 to 783 s each on 16 vCPUs (AMD EPYC).", "r²SCAN+rVV10 single point in our DFT code, 2 runs (80 to 94 atoms): 82 to 375 s each on 60 vCPUs (AMD EPYC, Intel Xeon).", "r²SCAN+rVV10 single points on the whole and its two parts in our DFT code, 2 runs (80 to 94 atoms): 247 to 507 s each on 16 vCPUs (AMD EPYC, Intel Xeon)."]}